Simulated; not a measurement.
{"formula": "Be2SnGeAs4", "space_group": "I-4", "property": "point defect", "of": {"defect": "Sb on Ge's site"}, "method": {"name": "r²SCAN supercell at one k-point, searched from several starting structures in PBEsol, corrected for its size, and set against HSE06's band edges", "program": "VASP 6.6.1, with our DFT code for the band edges and the permittivity, and pydefect 0.10.1 for the correction", "known_error": "Twenty donors' levels were 0.15 eV from measured ones on average, but the seven deeper than 0.1 eV were 0.4 off and the worst 1.4; formation energies were 0.5 eV off for Schottky and Frenkel pairs, nearly all in halides, and a like calculation of neutral oxygen vacancies was 0.8 eV off."}, "notes": ["Charges from +1 to −1 were calculated, in a supercell of 48 atoms whose images lie 10.3 Å apart. There, at one mean-value k-point, away from Γ, VASP relaxed nine defect structures with PBEsol, and then, with r²SCAN, the best at each charge that the defect held. A relaxation stops, often at its first step in the second functional, once it is predicted to gain under 4 meV more in the first or 8 meV in the second, and that gain is counted. One that runs out of steps may have up to 50 meV left. The size correction (after Kumagai and Oba) uses a static permittivity of 12.8 to 12.9 by axis.", "The remaining notes are on the crystal's structure and ground state.", "With spin–orbit coupling a gap in r²SCAN is usually too narrow, so it needn't be nearer the real one than the gap without."], "caution": "Some of these results are doubtful; see the notes after them.", "values": {"host_band_gap_eV": 1.3, "stable_charges": [1, 0], "transition_levels": [{"charges": "+1/0", "above_valence_band_eV": 0.99, "below_conduction_band_eV": 0.31, "kind": "probably a shallow donor"}], "formation_energy_with_fermi_level_at_valence_band_top_eV": {"+1": 0.18, "0": 1.17}, "formation_energy_with_fermi_level_in_mid_gap_eV": 0.83, "growth_for_these_energies": {"favours_the_defect": "most", "chemical_potentials_from_elements_at_0_K_eV": {"Sb": 0.0, "Ge": -0.26}, "in_equilibrium_with": ["the phases into which the crystal would decompose, in its place", "elemental Sb", "solid BeSnAs₂ from the Materials Project", "solid BeAs₂ (structure by analogy)"]}, "unpaired_electrons": {"+1": 0, "0": 1}}, "structure": {"cell": {"a": 5.509, "c": 11.079}, "sites": [["Be", "2a", 0, 0, 0], ["Be", "2c", 0, 0.5, 0.25], ["Sn", "2b", 0, 0, 0.5], ["Ge", "2d", 0, 0.5, 0.75], ["As", "8g", 0.21, 0.2363, 0.1298]], "relaxed_in": "r²SCAN", "starting_structure": "a calculated one from the Open Quantum Materials Database"}, "ground_state": {"method": "r²SCAN", "program": "our DFT code", "energy_above_hull_meV_per_atom": 11, "magnetic_order": "none"}, "notes_on_the_results": {"notes": ["Aligned by the mean electrostatic potential, HSE06's valence-band top lies 0.19 eV below r²SCAN's, and its conduction-band bottom 0.17 eV above r²SCAN's, whose gap is 0.94 eV with the supercell's settings. These values leave out spin–orbit coupling, which narrows the ground state's gap by 0.10 eV. Unless it is said below, a deep level stays put while those edges move, so its depth changes by that edge's shift.", "At a charge of 0 the electron has a wide orbital made of the band's own states, so that electron's energy is counted from the conduction-band bottom, and moves with it from r²SCAN to HSE06.", "At a charge of +1, it has 4 As at 2.61 Å, where Ge had 4 As at 2.45 Å. At a charge of 0, with one unpaired electron and 62% of the atoms' spin on four As and one Sb, it has 4 As at 2.67 Å, where Ge had 4 As at 2.45 Å.", "These energies put the crystal 11 meV per atom above its competing phases of other formulas, which is within the functional's error, so it is taken as level with them, which narrows the chemical potentials' range or fixes them.", "The following capture's numbers are only for information, and aren't settled, since a carrier has a wide orbital, which so small a cell confines. At a charge of 0 the defect can capture a hole from the valence-band top, which frees 0.99 eV. The atoms then move, by 1.5 amu^½ Å in mass-weighted distance, and give 0.12 eV to phonons, so the emission peaks at 0.87 eV. By the forces that set off that motion, the phonons' mean energy is 26 meV, and so the Huang–Rhys factor is 4.9. That makes the band 0.13 eV wide at half its height in the cold, and 0.20 eV at 300 K. The two states' parabolas cross 1.5 eV up, which is the classical barrier to capture without light. Any error in HSE06's gap passes into these energies.", "At a charge of −1 the extra electrons spread widely from each of the search's usual starting structures that settled in PBEsol, whose conduction band lies too low. So four distorted starting structures were relaxed again at a k-point where that band lies 0.49 eV higher. None gave a settled structure with those electrons localised in the gap. A DX centre isn't ruled out.", "These further numbers aren't settled. A state at a charge of −1 isn't counted, since a carrier is too loosely held for this method to be trusted on its energy. If it is counted, then by r²SCAN's own states, at +1, 0 and −1, (0/−1) lies 0.06 eV below the conduction-band bottom. A carrier in a wide orbital is counted from its band edge there, and moves with it from r²SCAN to HSE06. The energy of so spread an electron depends on the cell. At its one k-point, the perfect crystal's lowest empty level lies 0.12 eV above the conduction-band bottom.", "The level (+1/0) is probably shallow, since nearly all of its depth is the correction for the cell's size. Only the nearest neighbours are listed, so longer bonds may be left out.", "The remaining notes are on the crystal's structure and ground state.", "At its size, the gap in r²SCAN is typically 20 to 40% too narrow, by our tests, and can be under half the real one."]}, "run_times": {"this_property": ["Our DFT code, r²SCAN single point (8 atoms, 4×4×4 k-mesh): 7 s on 4 vCPUs (AMD EPYC).", "Our DFT code, HSE06 single point with band energies (8 atoms, 5×5×5 k-mesh, bands at 2 k-points): 60 s on 16 vCPUs (AMD EPYC).", "Our DFT code, r²SCAN single point with band energies (8 atoms, 128 k-points, bands at 4 k-points): 23 s on 4 vCPUs (Intel Xeon).", "Our DFT code, r²SCAN DFPT Γ-point phonons, permittivity and Born charges with their ground state (8 atoms, 128 k-points, 432-point k-mesh for the density and further k-points of its own for the field's response): 59 s on 16 vCPUs (AMD EPYC).", "pydefect, finite-size charge corrections, 11 runs: 2 to 3 s each on 4 vCPUs (AMD EPYC), summing to 24 s.", "Its runs, timed or not, include those on the perfect crystal, and any on an element, but not those behind its hull of competing phases."]}}